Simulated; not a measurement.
{"formula": "CoPt12Sn3", "space_group": "P4/mmm", "property": "relaxed structure and formation energy", "method": {"name": "r²SCAN", "program": "our DFT code", "known_error": "On magnetic metals in our tests, it missed measured formation enthalpies by 0.08 eV per atom and volumes by 2% on average. Its competing phases and elements may have used any of our builds. Put on one zero, their energies agreed within 0.13 meV per atom in nine of ten, but about one magnetic run in fifty ended in another state."}, "notes": ["A learned potential took the relaxation's first steps, and DFT finished it. No distortion of lower symmetry was looked for, except any that an order of spins or orbitals brings, so the crystal may be unstable against one.", "The values with spin–orbit coupling rest on a further run, with no atom moved and the spins started along c. All the others leave it out. In our tests on six compounds, our DFT code and VASP differed by 0.01 eV per atom on average in the coupling's effect on the formation energy.", "The hull is built from a list of measured and predicted phases of these elements, in the same method. Most of those were relaxed by a learned potential and then loosely by DFT, which in a few left the potential's cell as it was.", "In our tests the cohesive energies of 22 transition metals missed by 0.4 eV per atom on average, and a compound carries its elements' errors in proportion.", "The states at the Fermi level are averaged over about 0.1 eV.", "A label such as Pt1 counts that element's sites, in the structure's order.", "The formation energy is relative to ferromagnetic fcc Co (lower in r²SCAN than its usual form), fcc Pt and grey Sn.", "Our list of phases has no other structure of this formula, so none was compared.", "r²SCAN puts the magnetic metals Cr, Fe and Co too low in energy beside many of their compounds, so one that has been made can seem unstable, most of all where that element is among its competing phases. In our tests, the formation energies of CoSb, Co₂P, Zr₂Co, HfCo₂, FeGe, FeSi and Cr₃Si lay about 0.1 to 0.2 eV per atom above measured ones, but those of Pt's alloys with Cr or Fe (CrPt₃, FePt, FePt₃ and Fe₃Pt) lay about as far below. r²SCAN puts grey tin, the reference for Sn, about 0.1 eV per atom too far below white tin, the metal (against the real difference in Mehl et al., arXiv:2010.07168). So a metal's formation energy can be about 0.1 eV too high for each Sn atom, as our fit to measured intermetallics also finds, with a wide scatter. That changes its energy above the hull only where elemental Sn is a competing phase.", "r²SCAN can give a metal moments that are too large, or that the real one lacks, and can choose the wrong order."], "caution": "Some of these results are doubtful; see the notes after them.", "structure": {"cell": {"a": 3.987, "c": 15.975}, "sites": [["Co", "1a", 0, 0, 0], ["Pt", "1c", 0.5, 0.5, 0], ["Pt", "1d", 0.5, 0.5, 0.5], ["Pt", "2h", 0.5, 0.5, 0.2463], ["Pt", "4i", 0, 0.5, 0.117], ["Pt", "4i", 0, 0.5, 0.3727], ["Sn", "1b", 0, 0, 0.5], ["Sn", "2g", 0, 0, 0.2427]], "relaxed_in": "r²SCAN", "before_relaxation": {"source": "a calculated one from the Alexandria database", "space_group": "P4/mmm", "cell": {"a": 4.018, "c": 16.095}, "sites": [["Co", "1a", 0, 0, 0], ["Pt", "1c", 0.5, 0.5, 0], ["Pt", "1d", 0.5, 0.5, 0.5], ["Pt", "2h", 0.5, 0.5, 0.2457], ["Pt", "4i", 0, 0.5, 0.1162], ["Pt", "4i", 0, 0.5, 0.3724], ["Sn", "1b", 0, 0, 0.5], ["Sn", "2g", 0, 0, 0.2426]]}}, "values": {"formation_energy_eV_per_atom": -0.316, "energy_above_hull_meV_per_atom": 11, "cohesive_energy_eV_per_atom": 5.48, "band_gap_eV": 0.0, "states_at_fermi_level_per_eV_per_atom": 0.48, "unenhanced_sommerfeld_coefficient_mJ_per_K2_per_mol_of_atoms": 1.13, "density_g_per_cm3": 18.02, "volume_Å3_per_atom": 15.87, "magnetic_order": "antiferromagnetic", "kind_of_order_is_decided_in_this_method": false, "net_moment_μB_per_formula_unit": 0.0, "formation_energy_with_spin_orbit_eV_per_atom": -0.282, "band_gap_with_spin_orbit_eV": 0.0, "states_at_fermi_level_with_spin_orbit_per_eV_per_atom": 0.55, "dimensions_of_bonding": 3, "is_polar": false, "nearest_neighbours_Å": {"Co–Pt": 2.73, "Pt–Pt": 2.73, "Pt–Sn": 2.82}, "neighbours": {"Co": "12 Pt (8 at 2.73 and 4 at 2.82 Å) [cuboctahedron]", "Pt1": "8 Pt at 2.73 Å and 4 Co at 2.82 Å [cuboctahedron]", "Pt2 and Pt3": "4 Sn at 2.82 Å and 8 Pt at 2.84 to 2.87 Å [cuboctahedron]", "Pt4": "2 Co at 2.73 Å, 8 Pt (2 at 2.73, 4 at 2.82 and 2 at 2.87 Å) and 2 Sn at 2.83 Å [cuboctahedron]", "Pt5": "8 Pt (4 at 2.82, 2 at 2.84 and 2 at 2.85 Å) and 4 Sn (2 at 2.85 and 2 at 2.88 Å) [cuboctahedron]", "Sn1 and Sn2": "12 Pt at 2.82 to 2.88 Å [cuboctahedron]"}, "shortest_distances_of_other_pairs_Å": {"Co–Sn": 3.88, "Co–Co": 3.99, "Sn–Sn": 3.99}, "lowest_mixture_of_other_formulas": [{"formula": "Pt3Sn", "space_group": "Pm-3m", "share_of_atoms": 0.75, "formation_energy_eV_per_atom": -0.393, "structure_is_from": "the Materials Project"}, {"formula": "Co2Pt7", "space_group": "Fmmm", "share_of_atoms": 0.188, "formation_energy_eV_per_atom": -0.123, "structure_is_by_analogy": true}, {"formula": "CoPt2", "space_group": "I4/mmm", "share_of_atoms": 0.062, "formation_energy_eV_per_atom": -0.152, "structure_is_from": "Alexandria"}], "energy_above_that_mixture_meV_per_atom": 11}, "notes_on_the_results": {"notes": ["The relaxed crystal is itself among the listed phases, one from Alexandria.", "The magnetic order is undecided, since the lowest states are too close to rank with confidence."]}, "run_times": {"relaxation_and_ground_state": ["The learned potential PET-OMat, first guess at the structure, which DFT may not use (16 atoms): 8 s on 4 vCPUs (Intel Xeon).", "Our DFT code, r²SCAN single point, 2 runs (16 atoms): 19 s (32 k-points, spin-polarised) and 20 s (196 k-points, light settings) on 4 vCPUs (Intel Xeon).", "Our DFT code, r²SCAN single point, 12 runs (spin-polarised): from 8 s (16 atoms, 196 k-points, light settings) to 3.4 min (32 atoms, 576 k-points) on 16 vCPUs, summing to 9.6 min.", "Our DFT code, r²SCAN relaxation (16 atoms, 243 k-points, spin-polarised, 5 steps): 19 s on 16 vCPUs (AMD EPYC).", "Our DFT code, r²SCAN single point with band energies (32 atoms, 576 k-points, bands at 77 k-points, spin-polarised): 2.3 min on 16 vCPUs (AMD EPYC).", "Our DFT code, r²SCAN single point with density of states (32 atoms, 50 k-points, 400-point k-mesh for the density of states, spin-polarised): 44 s on 16 vCPUs (AMD EPYC).", "Our DFT code, r²SCAN+SOC single point with density of states (32 atoms, 50 k-points, 400-point k-mesh for the density of states): 5.2 min on 16 vCPUs (Intel Xeon).", "Together these used 4.9 vCPU-hours."]}}